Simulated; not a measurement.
{"formula": "Sr", "space_group": "Fm-3m", "property": "sound speeds, the Debye temperature, and rough estimates of the thermal conductivity", "method": {"name": "Christoffel's equation for sound, starting from the crystal as relaxed in r²SCAN", "program": "VASP 6.6.1", "run_in": "r²SCAN", "by_quantity": ["Debye temperature, longitudinal speed of sound, transverse speed of sound: r²SCAN, from the elastic constants"], "in_general": "The elastic constants, from strained cells in the ground state's own method, give the speeds and the Debye temperature. Cahill's model gives the conductivity of a glass, and Slack's formula a rough one for the crystal, with no scattering calculated and the anharmonicity guessed from Poisson's ratio. In our test on 51 measured crystals, with r²SCAN's elastic constants, Slack's was typically off by a factor of 2.6, either way. The ground state's own program gives the stresses. Our own scripts fit the elastic constants to them, and apply the published formulas."}, "structure": {"cell": {"a": 6.097}, "sites": [["Sr", "4a", 0, 0, 0]], "relaxed_in": "r²SCAN", "starting_structure": "a measured one from the Crystallography Open Database"}, "values": {"longitudinal_sound_speed_of_a_polycrystal_in_km/s": 2.62, "shear_sound_speed_of_a_polycrystal_in_km/s": 1.32, "Debye_mean_of_the_sound_speeds_in_km/s": 1.44, "highest_sound_speed_in_any_direction_in_km/s": 2.9, "lowest_sound_speed_in_any_direction_in_km/s": 0.9, "acoustic_impedance_of_a_polycrystal_in_MRayl": 6.7, "Debye_temperature_from_the_elastic_constants_in_K": 112, "least_lattice_thermal_conductivity_at_300_K_by_Cahill's_model_in_W/(m_K)": 0.2, "lattice_thermal_conductivity_at_300_K_by_Slack's_formula_in_W/(m_K)": null}, "notes_on_the_results": {"notes": ["Sound, from the elastic constants by VASP's r²SCAN: in a polycrystal 2.62 km/s lengthwise and 1.32 in shear, from a bulk modulus of 11.7 GPa, a shear modulus of 4.5 GPa and a density of 2.57 g/cm³. Its acoustic impedance is 6.7 MRayl.", "The three waves' speeds in km/s are 2.37, 1.70 and 1.70 along a. Over all directions they range from 0.90 to 2.90.", "Debye temperature: 112 K, from a mean speed of 1.44 km/s, which is over the single crystal's directions and weights the slowest waves most.", "Cahill's model gives 0.20 W/(m K) at 300 K for the conductivity that its lattice would have as a glass, which is roughly the least that it could have.", "In r²SCAN it is a metal, whose electrons carry and scatter heat, so Slack's estimate is left out."]}, "run_times": {"this_calculation": ["The learned potential PET-OMat, finite-difference Hessian to precondition DFT's relaxation, 2 runs (1 atom): 1 s each on 4 vCPUs (Intel Xeon).", "VASP, r²SCAN relaxation in a fixed cell for the elastic constants, 2 runs (1 atom, 19×19×19 k-mesh, 1 step): 1.9 to 2.5 min each on 16 vCPUs (AMD EPYC).", "Together these used 72 vCPU-minutes."]}}